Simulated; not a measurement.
{"formula": "La3Ru", "space_group": "Pnma", "property": "plasma frequency and Fermi velocity", "method": {"name": "r²SCAN", "program": "The DFT code and BoltzTraP2 26.3.1", "known_error": "In our tests on 28 metals, its plasma frequencies missed the measured ones by 13% in the median and were mostly too high, most of all in the magnets Fe and FeSn, at 1.7 and 2.6 times the measured."}, "notes": ["BoltzTraP2 interpolated the bands from 525 irreducible k-points. The sums over the Fermi surface are at 300 K, without spin–orbit coupling. The plasma frequency is Drude's, unscreened. All electrons are taken to have one mean free path λ, which isn't calculated. Correlations that make electrons heavier are left out."], "values": {"plasma_frequency_eV": 1.74, "rms_fermi_velocity_1e5_m_per_s": 1.88, "resistivity_times_mean_free_path_1e-16_ohm_m2": 33.5, "lowest_plasma_frequency_eV": 1.63, "highest_plasma_frequency_eV": 1.84, "resistivity_times_mean_free_path_along_best_axis_1e-16_ohm_m2": 29.0, "resistivity_times_mean_free_path_along_worst_axis_1e-16_ohm_m2": 37.1}, "structure": {"cell": {"a": 7.256, "b": 10.032, "c": 6.846}, "sites": [["La", "4c", 0.0735, 0.25, 0.1301], ["La", "8d", 0.1567, 0.0652, 0.672], ["Ru", "4c", 0.3733, 0.25, 0.9517]], "relaxed_in": "r²SCAN", "starting_structure": "a calculated one from the Materials Project"}, "ground_state": {"method": "r²SCAN", "program": "dft", "energy_above_hull_meV_per_atom": 25, "magnetic_order": "none", "kind_of_order_is_decided_in_this_method": false}, "notes_on_the_results": {"notes": ["The plasma frequency is 1.84 eV along b, 1.74 along a and 1.63 along c, with a root mean square of 1.74. On their own k-mesh, these sums have 1.02 states per eV and atom at the Fermi level.", "The resistivity times λ is 29.0 × 10⁻¹⁶ Ω m² along b, 35.8 along a and 37.1 along c, with a harmonic mean of 33.5."]}, "run_times": {"this_property": ["r²SCAN single point with band energies, 7 runs (16 atoms, 96 k-points): from 19 s (bands at 36 k-points) to 75 s (bands at 525 k-points) on 16 vCPUs (AMD EPYC), summing to 5.5 min.", "BoltzTraP2, band interpolation and Boltzmann transport, 4 runs (16 atoms, 12 bands): from 3 s (36 irreducible k-points) to 5 s (525 irreducible k-points) on 4 vCPUs (AMD EPYC), summing to 14 s.", "Together these used 90 vCPU-minutes."]}}